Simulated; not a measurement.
{"formula": "Ba2SrLaS4", "space_group": "P2/m", "property": "electric field gradients and quadrupole couplings", "method": {"name": "r²SCAN+rVV10", "program": "dft", "known_error": "In our tests on 74 crystals, 83 quadrupole couplings of various elements lay typically 10% from the measured ones, and within 25% four times in five, though small ones can be far off."}, "notes": ["The gradients are for atoms at rest. Vzz is the tensor's principal value of largest size. A coupling is the size of eQVzz/h, for the isotope's tabulated quadrupole moment Q (Stone, IAEA, INDC(NDS)-0833, 2021). A site's number counts its element's sites in the structure's order."], "values": {"sites": {"Ba1": {"Vzz_1e21_V_per_m2": -3.9, "asymmetry": 0.24, "isotope": "137Ba", "quadrupole_coupling_size_MHz": 22.2, "highest_NQR_line_MHz": 11.2}, "Ba2": {"Vzz_1e21_V_per_m2": -4.73, "asymmetry": 0.39, "isotope": "137Ba", "quadrupole_coupling_size_MHz": 27.0, "highest_NQR_line_MHz": 13.8}, "Sr": {"Vzz_1e21_V_per_m2": 1.61, "asymmetry": 0.1, "isotope": "87Sr", "quadrupole_coupling_size_MHz": 11.9, "highest_NQR_line_MHz": 1.98}, "La": {"Vzz_1e21_V_per_m2": 2.68, "asymmetry": 0.14, "Vzz_axis": "at 69° to its shortest bond (to S)", "isotope": "139La", "quadrupole_coupling_size_MHz": 13.4, "highest_NQR_line_MHz": 2.86}, "S1": {"Vzz_1e21_V_per_m2": 0.4, "asymmetry": 0.11, "isotope": "33S", "quadrupole_coupling_size_MHz": 0.664, "highest_NQR_line_MHz": 0.333}, "S2": {"Vzz_1e21_V_per_m2": -0.4, "asymmetry": 0.35, "isotope": "33S", "quadrupole_coupling_size_MHz": 0.673, "highest_NQR_line_MHz": 0.343}}}, "structure": {"cell": {"a": 7.483, "b": 4.316, "c": 7.588, "beta": 109.17}, "sites": [["Ba", "1a", 0, 0, 0], ["Ba", "1e", 0.5, 0.5, 0], ["Sr", "1f", 0, 0.5, 0.5], ["La", "1g", 0.5, 0, 0.5], ["S", "2m", 0.2489, 0, 0.7294], ["S", "2n", 0.262, 0.5, 0.2728]], "relaxed_in": "r²SCAN+rVV10", "starting_structure": "a calculated one from the Alexandria database"}, "ground_state": {"method": "r²SCAN+rVV10", "program": "dft", "energy_above_hull_meV_per_atom": 27, "magnetic_order": "none"}, "notes_on_the_results": {"notes": ["At Ba1, Ba2, Sr, S1 and S2, a coarser mesh of k-points may change the gradient by up to a quarter, or by 0.04 × 10²¹ V/m² where it is small."]}, "run_times": {"this_property": ["r²SCAN+rVV10 single point with electric field gradients, 2 runs (8 atoms): 17 s (864 k-points) and 33 s (1,760 k-points) on 16 vCPUs (AMD EPYC)."]}}